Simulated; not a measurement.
{"material": "amorphous Sn₄₂In₃₇Zn₂₁ oxide", "nominal_atomic_percent": {"In": 14.2, "O": 61.61, "Sn": 16.12, "Zn": 8.06}, "how_its_cells_were_made": "The learned potential PET-MAD-S 1.6 cooled 6 melts of about 99 atoms (starting temperature 3400 to 3700 K) at 75 to 230 K/ps, with its pressure corrected to DFT's, to 45% of their starting temperature, and then to 300 K in a few ps. VASP, in r²SCAN+rVV10 without spin, then relaxed each glass's atoms and volume at 0 K. Springs kept the hot anions from pairing. So fast a quench leaves more disorder than a real glass has, and the composition may really crystallise or unmix.", "cell": "Number 4 of 6. One cell's values scatter about the glass's.", "atoms_in_the_cell": {"In": 14, "O": 61, "Sn": 16, "Zn": 8}, "structure": {"method": "A learned potential's quench, last relaxed in r²SCAN+rVV10 by our DFT code.", "cubic_cell_side_angstrom": 10.779, "positions_angstrom": {"In": [[5.34, 0.72, 9.27], [3.32, 8.43, 2.12], [0.61, 0.04, 0.21], [2.38, 4.4, 6.89], [0.5, 9.55, 3.29], [4.77, 0.27, 5.91], [10.38, 3.41, 1.76], [1.79, 7.5, 5.41], [7.53, 6.72, 6.47], [7.67, 2.29, 7.55], [6.32, 6.86, 1.66], [0.27, 7.19, 0.7], [10.64, 1.26, 8.03], [10.66, 7.4, 8.16]], "O": [[4.92, 7.54, 3.37], [8.33, 0.91, 6.02], [6.67, 2.91, 4.75], [10.41, 8.17, 5.02], [6.1, 4.75, 2.42], [1.4, 8.4, 7.2], [9.0, 10.19, 0.42], [6.59, 9.63, 8.78], [5.82, 1.33, 7.39], [2.27, 1.39, 0.52], [7.6, 8.55, 5.48], [6.07, 6.88, 8.12], [8.65, 0.93, 9.01], [2.31, 6.64, 1.39], [4.23, 9.13, 6.68], [4.11, 3.4, 6.58], [8.97, 3.17, 3.42], [7.21, 2.99, 0.1], [1.33, 9.23, 1.28], [3.86, 10.45, 2.21], [9.15, 4.86, 10.26], [6.85, 4.14, 8.12], [3.52, 7.63, 8.91], [0.92, 6.26, 9.69], [0.13, 0.26, 6.17], [10.65, 5.46, 2.05], [10.12, 8.28, 9.98], [5.9, 5.4, 10.66], [9.3, 9.11, 7.66], [6.3, 5.64, 5.24], [0.5, 5.36, 7.3], [3.65, 4.56, 3.81], [1.04, 10.58, 9.0], [6.73, 9.08, 2.25], [10.1, 1.69, 0.7], [10.0, 8.09, 2.35], [4.57, 2.6, 9.88], [1.09, 3.12, 5.7], [2.31, 8.79, 3.94], [6.1, 0.07, 4.26], [4.86, 2.07, 2.08], [9.26, 10.46, 3.83], [9.05, 5.38, 5.16], [8.79, 6.35, 8.03], [4.73, 7.86, 0.65], [1.53, 3.12, 2.69], [9.61, 3.15, 7.65], [7.58, 1.09, 2.25], [8.03, 6.37, 2.97], [0.86, 3.93, 0.09], [7.33, 7.58, 10.4], [1.09, 5.95, 4.18], [3.2, 4.66, 8.93], [2.82, 0.56, 6.86], [1.25, 0.69, 3.45], [3.96, 10.05, 9.53], [3.28, 6.21, 6.06], [3.53, 1.55, 4.46], [6.35, 0.27, 0.2], [1.28, 2.8, 8.59], [3.46, 4.21, 0.95]], "Sn": [[2.18, 5.0, 2.58], [5.46, 3.64, 0.85], [1.68, 1.3, 5.35], [5.77, 0.16, 2.14], [7.46, 4.62, 3.9], [9.22, 9.77, 5.79], [2.58, 3.1, 10.2], [8.18, 1.3, 0.25], [5.34, 8.28, 9.6], [2.68, 9.65, 8.05], [10.73, 4.44, 9.13], [9.94, 6.54, 3.69], [7.97, 1.44, 4.14], [2.89, 1.52, 2.45], [7.47, 5.59, 9.43], [8.41, 9.2, 9.51]], "Zn": [[4.68, 3.21, 4.77], [10.26, 4.16, 6.03], [4.56, 6.06, 4.52], [4.96, 3.84, 8.23], [4.41, 7.19, 7.18], [6.26, 8.72, 4.16], [8.57, 9.42, 2.17], [2.9, 6.21, 10.13]]}}, "density": {"method": "The volume that VASP's r²SCAN+rVV10 gave after the learned potential's quench.", "known_error": "It was 4% from the measured density (root mean square) in 45 oxide glasses and dense films.", "g_per_cm3": 6.64}, "thermal_conductivity": {"method": "Calculated by the harmonic theory of Allen and Feldman, in r²SCAN+rVV10 without spin, by our plane-wave PAW DFT code. That relaxed the cell's atoms again at its volume, to 0.003 eV/Å, and found its force constants by perturbation theory, at 500 eV and Γ. They were interpolated to 4×4×4 wavevectors, with the long-ranged forces of the Born charges. A mode's diffusivity sums its couplings to the others by the heat flux, and we gave that sum's delta function a Gaussian's standard deviation of 1 meV, which is four spacings of the lower half of the modes. The modes have Bose–Einstein statistics, and the structure is frozen at every temperature. Anharmonicity, the long free paths of sound waves, any electrons' heat and a film's interfaces are left out.", "known_error": "It usually reads low, and it failed its check on films. For about 55 bulk oxide glasses at room temperature, it gave a median 0.8 of the measured value, and 0.65 to 1.1 for eight in ten. About a quarter of those were measured as diffusivities, which we multiplied by our own heat capacities. For 19 oxide and nitride films the median was 0.8 too, but that range was 0.5 to 1.6, and it predicted the changes between one laboratory's films no better than assuming none. In–Zn and In–Ga–Zn oxides read 0.45 to 0.75, and no oxide of Hf or Zr could be checked. Other temperatures are nearly unchecked, and the cold values can be much lower still, as Si₃N₄'s was at 100 K.", "at_300_k_w_per_m_k": 0.81, "along_x_y_and_z_at_300_k_w_per_m_k": [0.858, 0.807, 0.763], "by_temperature_w_per_m_k": {"100 K": 0.459, "150 K": 0.6, "200 K": 0.697, "250 K": 0.763, "300 K": 0.81, "400 K": 0.866, "500 K": 0.897, "600 K": 0.915}}, "dielectric_response": {"method": "Perturbation theory in r²SCAN+rVV10 by our DFT code, on a shifted 2×2×2 mesh, with the ions' part from the harmonic modes at Γ. One soft mode can dominate that part in a cell.", "known_error": "These weren't themselves checked against measurements. In 356 oxide cells both constants were a median 2% above those of a method in VASP, whose static constant erred by about 25% against measured oxides. That one was 1.6 to 1.8 times too high for five of nine films with much La or Zr, and only 0.4 to 0.6 of the four highest measured constants, those of Nb₂O₅, SrTa₂O₆, LaLuO₃ and a bismuth borate.", "electronic_dielectric_constant": 4.43, "static_dielectric_constant": 15.6, "mean_born_charges_e": {"In": 3.32, "O": -2.11, "Sn": 4.06, "Zn": 2.17}}, "notes_on_the_results": {"remarks": ["1 of the 6 melts showed Bragg peaks at first, and ended amorphous only when cooled again, faster."]}, "run_times": ["r²SCAN+rVV10 relaxation, perturbation theory with a field and Allen–Feldman sums in our DFT code (99 atoms): 821 s on 16 vCPUs (AMD EPYC)."]}